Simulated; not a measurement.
{"formula": "Ti2Sn(PO4)3", "space_group": "R-3c", "property": "effective masses", "method": {"name": "r²SCAN+U without spin–orbit coupling or phonons, as the bare bands' conductivity masses, averaged over each edge's carriers at 300 K", "program": "The DFT code and BoltzTraP2 26.3.1"}, "notes": ["A carrier's mass is the harmonic mean over directions.", "The distance to the next band is the least at one k-point, among the states within 0.1 eV of the edge.", "A density-of-states mass is that of one band with both spins which would hold as many carriers.", "The moments are held in their order, which a real crystal may have lost at 300 K. Another order, even of nearly the same energy, can halve or double a heavy mass.", "These masses can depend strongly on the U, and with the same U two codes differed by a quarter in one of our tests. Real carriers in such a crystal may hop as small polarons, which are left out.", "Coordinates of k are in the reciprocal axes of the conventional cell.", "The remaining notes are on the crystal's structure and ground state.", "r²SCAN+U can choose the wrong magnetic order, or give one to a crystal that really has none.", "A U can give moments to a compound with one d electron that really has none, as it does the metal SrVO₃, and VO₂, whose ions really pair."], "caution": "Some of these results are doubtful; see the notes after them.", "structure": {"cell": {"a": 8.596, "c": 22.45}, "sites": [["Ti", "12c", 0, 0, 0.149], ["Sn", "6b", 0, 0, 0], ["P", "18e", 0.2893, 0, 0.25], ["O", "36f", 0.0237, 0.2028, 0.1938], ["O", "36f", 0.0245, 0.19, 0.9112]], "relaxed_in": "r²SCAN+U (U = 1.4 eV on Ti)", "starting_structure": "a calculated one from the Materials Project"}, "values": {"electron_mass_mₑ": 9.0, "electron_masses_by_direction_mₑ": {"in the ab plane": 17, "along c": 4.6}, "electron_density_of_states_mass_mₑ": 7.3, "effective_density_of_conduction_states_at_300_K_per_cm3": 5e+20, "conduction_bottom_at": "zone-boundary point k = (0, 0.5, 1)", "distance_to_the_next_conduction_band_of_its_spin_eV": 0.0, "distance_to_the_conduction_bottom_of_the_other_spin_eV": 1.18, "hole_mass_mₑ": 6.9, "hole_masses_by_direction_mₑ": {"in the ab plane": 28, "along c": 2.8}, "hole_density_of_states_mass_mₑ": 6.1, "effective_density_of_valence_states_at_300_K_per_cm3": 3.8e+20, "valence_top_at": "Γ", "distance_to_the_next_valence_band_of_its_spin_eV": 0.0, "distance_to_the_valence_top_of_the_other_spin_eV": 2.19}, "ground_state": {"method": "r²SCAN+U", "program": "dft", "energy_above_hull_meV_per_atom": 24, "magnetic_order": "ferromagnetic", "kind_of_order_is_decided_in_this_method": false}, "notes_on_the_results": {"notes": ["The gap of these bands, 0.16 eV, is well under HSE06's, 0.35, but HSE06 can overstate the gaps of such compounds, so either may be the nearer.", "The real crystal may be a metal, without these band edges.", "A check of the slopes at some points suggests that the interpolation makes the holes about 9% too light.", "The remaining notes are on the crystal's structure and ground state.", "The magnetic order is undecided, since the lowest states are too close to rank with confidence."], "on_the_method": {"known_error": "We have no test on magnets or on bands as narrow as its electrons' and holes', whose masses depend strongly on the functional and the U, and whose real carriers often hop as small polarons."}}, "run_times": {"this_property": ["r²SCAN+U single point with band energies, 5 runs (36 atoms, 128 k-points, spin-polarised): from 26 s (bands at 19 k-points) to 2.6 min (bands at 320 k-points) on 16 vCPUs (AMD EPYC), summing to 8.7 min.", "BoltzTraP2, band interpolation and Boltzmann transport (36 atoms, 4 bands, 303 irreducible k-points): 3 s on 4 vCPUs (Intel Xeon).", "Together these used 2.3 vCPU-hours."]}}